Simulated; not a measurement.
{"formula": "SrAg2MgCl6", "space_group": "R3", "property": "orbital make-up of the electronic states", "method": {"name": "r²SCAN+rVV10, with Löwdin's projections of the states", "program": "our DFT code", "known_error": "In our tests on 61 crystals, our DFT code and VASP agreed within 0.05 eV on a centre and 1 point on a share nine times in ten, but another choice of orbitals often changes a share by 10 to 60% of itself, and typically moves a centre by 0.1 eV, or by 0.3 for an early metal's d and 0.7 for a metal's p."}, "notes": ["Our DFT code projects the states on free atoms' orbitals, made orthogonal by Löwdin's method, and our own script averages over energy, so counts and shares are approximate.", "A shell's centre is the mean energy of the middle 80% of its filled states, over all its element's atoms, and its marks are the means around their 10% and 90% points. Its count includes its share of the bonds, so a formally empty shell has one too.", "Energies are from the valence-band top, and states are counted down to −12 eV, or −17 for Cl 3p. A shell may have gaps between its marks, so its centre is a mean and needn't be a level. Weight in a distant band can pull a mark far out, and the centre too.", "The shares of the highest filled and the lowest empty state are means over any states that are degenerate with them. Those within 0.3 eV can differ, since a flatter band nearby can outweigh that state.", "The empty d shell of Sr is projected on for the shares, and not for the counts.", "The d shell of Sr is wide enough to take in part of the neighbours' states, so its weight in the filled states can be too high.", "The remaining notes are on the crystal's structure and ground state.", "r²SCAN+rVV10 puts Cu's and Ag's filled d levels too high, so such a compound's gap is typically 1 to 2 eV too narrow, and can close."], "caution": "Some of these results are doubtful; see the notes after them.", "structure": {"cell": {"a": 6.803, "c": 18.349}, "sites": [["Ag", "3a", 0, 0, 0], ["Ag", "3a", 0, 0, 0.4884], ["Sr", "3a", 0, 0, 0.1966], ["Mg", "3a", 0, 0, 0.6909], ["Cl", "9b", 0.009, 0.7143, 0.6059], ["Cl", "9b", 0.0141, 0.3641, 0.4307]], "relaxed_in": "r²SCAN+rVV10", "starting_structure": "a calculated one from the Alexandria database"}, "values": {"filled_shells": {"Ag 4d": {"electrons_per_atom": 9.9, "centre_eV": -1.71, "lower_mark_eV": -3.4, "upper_mark_eV": -0.4}, "Cl 3p": {"electrons_per_atom": 5.7, "centre_eV": -2.77, "lower_mark_eV": -4.1, "upper_mark_eV": -0.9}}, "shares_within_0.3_eV_of_the_valence_band_top_percent": {"Ag 4d": 52, "Cl 3p": 46, "Sr 4d": 1, "the rest": 1}, "shares_within_0.3_eV_of_the_conduction_band_bottom_percent": {"Cl 3p": 5, "Sr 4d": 1, "the rest": 94}, "shares_of_the_highest_filled_state_percent": {"Ag 4d": 50, "Cl 3p": 49, "the rest": 1}, "shares_of_the_lowest_empty_state_percent": {"Cl 3p": 3, "the rest": 97}}, "ground_state": {"method": "r²SCAN+rVV10", "program": "our DFT code", "energy_above_hull_meV_per_atom": 53, "magnetic_order": "none"}, "notes_on_the_results": {"notes": ["The rest of the states lies in shells that aren't named, such as most elements' outer s, or in no orbital, as between the atoms. At the conduction-band bottom it is so large that the named shells are a poor description. Most metals' empty p shells aren't projected on, so their neighbours' counts and shares take in part of that weight."]}, "run_times": {"this_property": ["Our DFT code, r²SCAN+rVV10 single point with density of states, 2 runs (10 atoms, 5×5×5 k-mesh, 10×10×10 k-mesh for the density of states): 16 to 44 s each on 16 vCPUs.", "Of these, the runs added for the analysis of the shells (methods run: r²SCAN+rVV10) used 4.3 vCPU-minutes.", "Of these, the runs added for the analysis of the band edges (methods run: r²SCAN+rVV10) used 12 vCPU-minutes.", "A calculation may also rest on runs that weren't added for it."]}}